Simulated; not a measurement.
{"formula": "Cu2MoO4", "space_group": "Fddd", "property": "point defect", "of": {"defect": "Tb on Cu's site"}, "method": {"name": "r²SCAN supercell at one k-point, searched from several starting structures in PBEsol, corrected for its size, and set against HSE06's band edges, with the 4f electrons of Tb held in the core, as many as Tb³⁺ has", "program": "VASP 6.6.1, with our DFT code for the band edges and the permittivity, and pydefect 0.10.1 for the correction", "known_error": "This sort of defect wasn't checked systematically, but donors' levels deeper than 0.1 eV were 0.4 eV from measured ones on average, and anion vacancies' 0.6 eV; any level at which the 4f shell of Tb gains or loses an electron is missing, and so is any charge that needs one; formation energies were 0.5 eV off for Schottky and Frenkel pairs, nearly all in halides, and a like calculation of neutral oxygen vacancies was 0.8 eV off."}, "notes": ["Charges from +2 to 0 were calculated, in a supercell of 70 atoms whose images lie 9.9 Å apart. There, at one mean-value k-point, away from Γ, VASP relaxed eleven defect structures with PBEsol, and then, with r²SCAN, the best at each charge that the defect held. A relaxation stops, often at its first step in the second functional, once it is predicted to gain under 4 meV more in the first or 8 meV in the second, and that gain is counted. One that runs out of steps may have up to 50 meV left. The size correction (after Kumagai and Oba) uses a static permittivity of 7.4 to 9.7 by axis.", "Only the nearest neighbours are listed, so longer bonds may be left out.", "The remaining notes are on the crystal's structure and ground state.", "r²SCAN binds monovalent Cu in oxides too weakly against divalent Cu and the metal, by about 0.1 eV for each Cu atom in our test against measurement. So it makes Cu₂O unstable against CuO and Cu, though the real one is stable.", "r²SCAN puts Cu's and Ag's filled d levels too high, so such a compound's gap is typically 0.8 to 1.5 eV too narrow, and can close."], "caution": "Some of these results are doubtful; see the notes after them.", "values": {"stable_charges": null, "transition_levels": null, "formation_energy_with_fermi_level_at_valence_band_top_eV": null, "formation_energy_with_fermi_level_in_mid_gap_eV": null}, "structure": {"origin_choice": 2, "cell": {"a": 8.917, "b": 9.26, "c": 9.949}, "sites": [["Cu", "16g", 0.125, 0.125, 0.4927], ["Mo", "8a", 0.125, 0.125, 0.125], ["O", "32h", -0.0133, 0.267, 0.4833]], "relaxed_in": "r²SCAN", "starting_structure": "a calculated one from the Open Quantum Materials Database"}, "ground_state": {"method": "r²SCAN", "program": "our DFT code", "energy_above_hull_meV_per_atom": 52, "magnetic_order": "none"}, "notes_on_the_results": {"notes": ["The band edges are HSE06's, by our DFT code, 2.5 eV apart. Aligned by the mean electrostatic potential, HSE06's valence-band top lies 0.66 eV below r²SCAN's, and its conduction-band bottom 0.26 eV above r²SCAN's, whose gap is 1.62 eV with the supercell's settings. Unless it is said below, a deep level stays put while those edges move, so its depth changes by that edge's shift.", "The defect's levels aren't settled, since at a charge of 0 the whole cell rearranged. Started from the same rearrangement, the perfect supercell gains nothing that matters in PBEsol, so the rearrangement is the defect's own, and reaches too far for this cell.", "The study goes on without counting those runs of the defect, so none of the numbers below is settled. That leaves no calculated state at a charge of 0, though one there may be stable. It may lie far lower, so any formation energy below may be far too high, and any charge beyond those that were calculated is a guess. As the Fermi level rises through the gap, the defect's charge goes from +2 to +1, then 0. (+2/+1) lies 1.47 eV above the valence-band top and 1.06 eV below the conduction-band bottom. (+1/0) isn't settled: at a charge of 0, a state that holds its electron may be missing. It isn't known whether the defect can turn negative.", "At a charge of +2, it has 6 O at 2.22 to 2.38 Å, where Cu had 2 O at 1.81 Å, and lies 1.4 Å off the site, and one Cu atom has moved 1.3 Å away from the defect's site. At a charge of +1, with one unpaired electron and 74% of the atoms' spin on one Mo, it has 6 O at 2.22 to 2.41 Å, where Cu had 2 O at 1.81 Å, and lies 1.3 Å off the site, and one Cu atom has moved 1.2 Å away from the defect's site.", "Formation energy, not settled: 3.14 eV with the Fermi level in mid-gap (0.60 eV at the valence-band top and 4.36 eV or less at the conduction-band bottom), under the conditions of growth that favour the defect most, with chemical potentials, counted from the elements at 0 K, of −8.41 eV for Tb and 0.00 eV for Cu, in equilibrium with solid CuMoO₄ from the Materials Project and solid TbCuMo₂O₈. The competing phases have Tb only as trivalent, so a real phase with another valence could raise the defect's least cost. These energies put the crystal 52 meV per atom above its competing phases of other formulas, so it is taken as level with them, which narrows the chemical potentials' range or fixes them.", "At a charge of +1 the defect can capture a hole from the valence-band top, which frees 1.47 eV. Its luminescence isn't settled, since its levels aren't, so these numbers are only for information. The atoms then move, by 3.8 amu^½ Å in mass-weighted distance, and give 0.50 eV to phonons, so the emission peaks at 0.98 eV. Of that relaxation, 0.10 eV is the correction for the cell's size, mostly for the ions' polarisation beyond it. The motion and its forces are only those within the cell. By the forces that set off that motion, the phonons' mean energy is 67 meV, and so the Huang–Rhys factor is 7.5. That makes the band 0.43 eV wide at half its height in the cold, and 0.46 eV at 300 K. The two states' parabolas cross 0.48 eV up, which is the classical barrier to capture without light. Any error in HSE06's gap passes into these energies.", "At a charge of 0 at least one starting structure didn't settle, or rearranged the whole cell, and is left out. The 4f electrons of Tb are held in the core, so any band edge, level or trapping that they would bring is left out.", "These further numbers aren't settled. A state at a charge of 0 isn't counted, since the whole cell rearranged. If it is counted, then by r²SCAN's own states, at +2, +1 and 0, (+1/0) lies 0.86 eV below the conduction-band bottom.", "The remaining notes are on the crystal's structure and ground state.", "The crystal's relaxation moved far from the starting structure."]}, "run_times": {"this_property": ["Our DFT code, r²SCAN single point (14 atoms, 4×4×4 k-mesh): 17 s on 4 vCPUs (Intel Xeon Platinum 8259CL).", "Our DFT code, HSE06 single point with band energies (14 atoms, 4×4×4 k-mesh, bands at 2 k-points): 68 s on 16 vCPUs (AMD EPYC).", "Our DFT code, r²SCAN single point with band energies (14 atoms, 5×5×5 k-mesh, bands at 4 k-points): 36 s on 4 vCPUs (AMD EPYC 7R43).", "Our DFT code, r²SCAN DFPT Γ-point phonons, permittivity and Born charges with their ground state (14 atoms, 75 k-points, further k-points of its own for the field's response): 2.5 min on 4 vCPUs (Intel Xeon 6975P-C).", "pydefect, finite-size charge corrections, 11 runs: 2 to 3 s each on 4 vCPUs (AMD EPYC), summing to 23 s.", "Its runs, timed or not, include those on the perfect crystal, and any on an element, but not those behind its hull of competing phases."]}}